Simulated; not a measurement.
{"formula": "Tl2TbYS4", "space_group": "P2/m", "property": "refractive index and optical absorption", "method": {"name": "r²SCAN+rVV10 by independent particles, moved to HSE06's gap, without excitons, local fields, phonons or spin–orbit coupling", "program": "our DFT code", "known_error": "We have no test with 4f electrons held in the core, and in our tests on 54 other crystals with direct gaps over 1.2 eV, it missed the refractive index measured below the gap by 3% on average."}, "notes": ["If p, d or f levels of Tl form a band edge, spin–orbit coupling mixes them, which can brighten a weak or forbidden transition, though not one that parity forbids, and can shrink the spread between polarisations. The 4f electrons of Tb are held in the core, so every transition from or to them is missing, and the real crystal can absorb light below these onsets.", "Spin–orbit coupling, which is left out, narrows the band gap by an estimated 0.12 eV, but hardly changes the least direct one.", "The onsets share the error of HSE06's gap. In our tests on six semiconductors with 4f electrons in the core, HSE06's gap was narrower than the measured one, mostly an edge of absorption, by 0.35 eV on average and by up to 0.6.", "Coordinates of k are in the reciprocal axes of the conventional cell.", "The remaining notes are on the crystal's structure and ground state.", "Tb is calculated as trivalent, with its 4f electrons held in the core, so their moment and levels are left out. Its PAW file is pslibrary's, regenerated with an added f projector that was set by agreement with VASP.", "The gap in r²SCAN+rVV10 is typically 20 to 30% too narrow, by our tests.", "With spin–orbit coupling a gap in r²SCAN+rVV10 is usually too narrow, so it needn't be nearer the real one than the gap without.", "The ground state's values with spin–orbit coupling are our DFT code's without it, plus the changes that VASP finds in r²SCAN, since our DFT code can't add it with our PAW files that hold 4f electrons in the core."], "caution": "The crystal's structure or ground state is in some doubt; see the notes after the results.", "structure": {"cell": {"a": 6.928, "b": 4, "c": 7.805, "beta": 107.21}, "sites": [["Tl", "1a", 0, 0, 0], ["Tl", "1e", 0.5, 0.5, 0], ["Tb", "1f", 0, 0.5, 0.5], ["Y", "1g", 0.5, 0, 0.5], ["S", "2m", 0.2343, 0, 0.7008], ["S", "2n", 0.2672, 0.5, 0.2996]], "relaxed_in": "r²SCAN+rVV10", "starting_structure": "a calculated one from the Alexandria database"}, "values": {"refractive_index_at_long_wavelengths": 2.57, "electronic_permittivity": 6.61, "refractive_index_at_589_nm": 2.75, "refractive_index_at_589_nm_by_polarisation": {"along a": 2.71, "along b": 2.71, "perpendicular to the ab plane": 2.81}, "birefringence_at_long_wavelengths": 0.078, "birefringence_at_589_nm": 0.098, "abbe_number": null, "onset_of_direct_absorption_at_1_per_μm_eV": 3.27, "onset_above_band_gap_eV": 1.21, "onset_of_direct_absorption_at_10_per_μm_eV": 3.74, "direct_absorption_at_589_nm_per_μm": 0, "efficiency_of_an_ideal_solar_cell_0.5_μm_thick_by_direct_absorption_percent": 1.4}, "ground_state": {"method": "r²SCAN+rVV10", "program": "our DFT code", "energy_above_hull_meV_per_atom": 0, "magnetic_order_without_4f_moments": "none"}, "notes_on_the_results": {"notes": ["Every transition is moved up by 0.45 eV, which makes the least direct gap 2.36 eV, as in HSE06. The band gap in HSE06 is 2.06 eV, and without phonons nothing is absorbed between the two.", "The transition across r²SCAN+rVV10's least direct gap, at the zone-boundary point k = (0, 0, 0.5), is forbidden or nearly so: its Kane energy 2|p|²/m is under 0.01 eV. The first transition at that point whose mean Kane energy is 1 eV or more lies 0.89 eV higher.", "Direct absorption that is under 1 per μm, but can still matter in a thick piece, begins at the least direct gap of 2.36 eV.", "Some polarisation reaches 1 per μm at 3.24 eV, and at 3.34 eV all of them do, a spread of 0.10 eV. The first polarisation lies nearly perpendicular to the ab plane and the last along a, 86° apart.", "Up to 9 eV, the mean ε₂, smoothed by 0.1 eV, has a peak of 15 at 4.6 eV.", "The mean index rises by 0.1472 from 656 to 486 nm, for an Abbe number of 11.9, which doesn't count, since the crystal absorbs at or near those wavelengths.", "Sunlight (AM1.5G) offers 13.3 mA/cm² above the band gap of 2.06 eV, of which a film 500 nm thick on a mirror, with no reflection at its front, absorbs 0.9 by direct transitions. With only the radiative loss of a perfect absorber with that gap, a film's efficiency would be 1.4%.", "The remaining notes are on the crystal's structure and ground state.", "The ground state's band edges weren't searched for again with spin–orbit coupling, so its gap with that may be too wide."]}, "run_times": {"this_property": ["Our DFT code, HSE06 single point with band energies (8 atoms, 50 k-points, bands at 2 k-points): 68 s on 16 vCPUs (Intel Xeon).", "Our DFT code, r²SCAN+rVV10 single point with independent-particle optics (8 atoms, 80 k-points, 84 bands, k·p interpolation between the k-points): 56 s on 4 vCPUs (Intel Xeon).", "Our DFT code, r²SCAN+rVV10 single point with independent-particle optics (8 atoms, 80 k-points, 1 k-point for the optics, 25 empty bands): 23 s on 4 vCPUs (Intel Xeon).", "Together these used 23 vCPU-minutes."]}}